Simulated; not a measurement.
{"title": "Selective deposition: binding and first reactions of MoO₂Cl₂ [dichlorodioxomolybdenum] on bare Cu(110)", "notation": "A star marks what is bound to the surface.", "series": [{"series": "Selective deposition: MoO₂Cl₂ [dichlorodioxomolybdenum] on each surface", "what_changes": "the surface"}, {"series": "Selective deposition: each precursor on bare Cu(110)", "what_changes": "the precursor"}], "method": {"slab": "The slab was cut from the bulk crystal, with 6 atomic layers. The lowest 2 are held at the bulk's places. For this record DFT relaxed all but the 24 held atoms of the slab's 72 (Cu₇₂), in a periodic cell of 10.07 by 10.68 Å at 90° (1.08 nm²) that is 25 Å high.", "dft": "Plane-wave PAW DFT, with a cutoff of 540 eV (around which the plane waves fade out), a 4×4 mesh of k-points shifted from Γ by 0.5 and 0.5 of a step, Gaussian smearing of 0.2 eV and a dipole correction. Each gas is one molecule in a box, at the same cutoff. Structures were converged on r²SCAN+rVV10's own forces, to 0.03 eV/Å unless a doubt says otherwise, by our optimiser, in which a learned potential only chooses the next point. Each energy is then a single point with a search for lower electronic states, magnetic ones included. The values in optB88-vdW, rev-vdW-DF2 and RPBE are such single points on r²SCAN+rVV10's structures, and not those methods' own minima or saddles. RPBE has no dispersion term, so can put a state that dispersion binds, as it does a large adsorbed molecule, far too high.", "search_for_poses": "Poses of the whole molecule were proposed by the learned potential PET-MAD-S 1.6.0 and another learned potential, from 208 starts and by brief heating. DFT relaxed 6 of the lowest. The bound state is the lowest that stayed whole, of those and of the reactions' own starts, and a lower one may exist.", "search_for_reactions": "The sorts of reaction were chosen by rule, from the molecule's groups and the face's sites. Each was searched with the potential PET-MAD (PET-MAD-S 1.6, learned from r²SCAN without spin), with D3(BJ) added, from many docked starts at a few sites of each kind and from the lowest poses, by climbing from half-made bonds and by driving them. DFT followed the likeliest paths of the likeliest sorts, going by their tops and by how firmly their products are held. A product is its own path's, and a lower one may lie at another site. No barrier was searched for between the gas, the bound state and a path's own start. A lower path, or another reaction altogether, may exist.", "warnings": "The optimiser's points go through the program's interface for dynamics, which can warn of a trajectory's energy whenever the search jumps to an unrelated structure. A real change of electronic state at a given structure shows against its single point, and is then listed as a doubt.", "states": "All of these are r²SCAN+rVV10's, unless a key names another method. An atom's number is its place in the cell, and a bonded neighbour is any atom within about 1.3 times the sum of the covalent radii, which at a saddle can be a mere contact. Energies count from the surface before the step, with any arriving gas far away. An imaginary wavenumber is from DFT's curvature along a direction that the optimiser's model gave, so its size is a lower limit. Atoms' moments are Hirshfeld's. Where a molecule has no bound empty level, its LUMO is a state of its box. A d band's centre is taken from 10 eV below the Fermi level to 5 eV above. The dipole is the whole cell's, and is positive where its positive end is on top. Positions are those of the molecule and the atoms that hold it, with the vacuum along +z."}, "known_errors": ["This method's transition states missed our check against measurements: r²SCAN+rVV10 put 18 of 19, mostly of small molecules on silicon and metals, lower against the gas than experiments do, and was off by 0.38 eV on average (76% of their mean size, or 3.7 decades in a rate at 250 °C), and rev-vdW-DF2 by 0.30 eV (59%). A second check judged r²SCAN+rVV10's mean errors by pass marks that we fixed beforehand. Its measurements are mostly of small molecules, and its desorptions mostly of weakly bound ones, near 200 K. The 55 free-energy barriers to desorption from metals were 22% off, mostly too high, which passes, but is no better than guessing one value for all (rev-vdW-DF2 was 30% off, mostly too low, and misses). Without Au and Ag r²SCAN+rVV10's error is 32%, which would miss. The 31 on bare oxides and graphite were 18% off, which passes (rev-vdW-DF2 was 29% off, and misses). The 20 prefactors of desorption were 1.5 decades off, mostly too high, which only just passes, but is no better than guessing one value for all. The 16 free-energy barriers to a first reaction on metals were 26% off, mostly too low, which misses (rev-vdW-DF2 was 26% off, mostly too low, and misses). The 14 free-energy barriers to a layer's decomposition on metals were 51% off, mostly too high, which misses, and is no better than guessing one value for all (rev-vdW-DF2 was 50% off, and misses). The worst was four times too high, in a perfect layer that left its fragments no free site, and 3 more layers gave no value. The 10 chances that a precursor reacts at a collision were 4.2 decades off, too high in 8, which misses, and is no better than guessing one value for all (rev-vdW-DF2 was 4.0 decades off, too high in 8, and misses). About half of those references are our estimates from the dose that saturates a face, whereas the calculation is for its best site. The 12 chances that H₂ or CH₄ reacts at a collision with a metal were 1.6 decades off, too high in 12, which passes (rev-vdW-DF2 was 1.0 decades off, too high in 10, and passes). The 43 full layers' densities were 27% off, which misses. On metals the outcome was right for 42 of 43 molecules that react on heating, and 18 of 27 that leave whole, which misses. Another 5 of its slowest cases hadn't ended. No rate was checked for a precursor of Mo, Ru or Hf, on a native oxide, or for any precursor on a layer.", "In r²SCAN+rVV10, 39 bound states moved by 0.02 eV on average (1% of the binding), and by 0.2 eV at most. The tops of 34 fastest reactions moved by 0.11 eV (11% of the barrier): four were lower by 0.1 to 0.5 eV, and three were higher, the worst by 0.8 and 1.2 eV. Once a slower reaction's top fell by 0.5 eV, which made it the fastest. Both searches share their potentials and their rules for sites, so they can miss the same path.", "Outside the rates, energies are electronic ones, extrapolated to no smearing, with no zero-point, thermal or entropy terms and no spin–orbit coupling. They hold for this slab and coverage, and the slab's size wasn't varied for this case.", "The face is one ideal slab, without steps, defects or impurities other than any that its description names, and it carries one such molecule in each cell.", "These are calculated steps on ideal slabs, and no forecast of whether or where a film grows, even where the methods agree. A rule that we built on such steps called 22 of 50 published cases of selective deposition rightly (44%), where always saying “no selectivity” gets 25."], "doubts": ["Some of these results are doubtful; see the notes after them."], "binding": {"value": {"quantity": "adsorption energy, which is negative where it binds. With its sign turned it's the barrier to desorption, if none lies in the way of adsorption", "eV": {"r²SCAN+rVV10": -2.91, "optB88-vdW": -2.02, "rev-vdW-DF2": -2.04, "RPBE": -0.4}, "agreement": "The slab's 3 methods with dispersion agree on the sign, and span 0.89 eV, or 31% of r²SCAN+rVV10's value. RPBE, without dispersion, has the same sign as r²SCAN+rVV10."}, "relaxed_poses_above_the_lowest_in_r²SCAN+rVV10_eV": "0.00 (it reacted), 0.09 (it reacted), 0.15, 0.25, 0.49, 0.49. These are the relaxations' own energies, before any search for a lower magnetic state.", "held_by": "4 bonds between its Cl and the face's Cu, 5 bonds between its Mo and the face's Cu and 2 bonds between its O and the face's Cu", "shortest_distances_Å": {"its Cl to the face's Cu": 2.25, "its Mo to the face's Cu": 2.68, "its O to the face's Cu": 1.94}, "its_most_stretched_bond": "Mo–Cl, by 19%", "states": {"the surface alone": {"bonded_neighbours_Å": {"Cu61": "Cu41 2.45, Cu49 2.46, Cu50 2.46, Cu52 2.46, Cu53 2.46, Cu70 2.52, Cu64 2.52", "Cu63": "Cu40 2.45, Cu52 2.46, Cu51 2.46, Cu49 2.46, Cu54 2.46, Cu72 2.52, Cu66 2.52"}, "bader_charges_e": {"Cu61": 0.0, "Cu63": 0.0}, "work_function_eV": 4.54, "d_band_centres_from_the_fermi_level_eV": {"Cu61": -2.46, "Cu63": -2.46}, "dipole_e_Å": -0.02}, "the free molecule": {"bonded_neighbours_Å": {"Mo73": "O75 1.68, O74 1.68, Cl77 2.25, Cl76 2.25", "Cl76": "Mo73 2.25", "Cl77": "Mo73 2.25"}, "bader_charges_e": {"Mo73": 2.46, "Cl76": -0.48, "Cl77": -0.48}, "homo_lumo_gap_eV": {"r²SCAN+rVV10": 4.18}}, "the bound molecule": {"bonded_neighbours_Å": {"Cu61": "Cl77 2.25, Cu41 2.40, Cu53 2.41, Cu50 2.43, Cu64 2.47, Cu49 2.49, Cu52 2.52, Cu70 2.59, Mo73 2.80", "Cu63": "Cl76 2.25, Cu40 2.40, Cu54 2.41, Cu51 2.43, Cu66 2.47, Cu49 2.49, Cu52 2.52, Cu72 2.59, Mo73 2.80", "Mo73": "O74 1.76, O75 1.76, Cu49 2.68, Cu70 2.72, Cu72 2.72, Cu61 2.80, Cu63 2.80, Cl76 2.68, Cl77 2.68", "Cl76": "Cu63 2.25, Cu66 2.49, Mo73 2.68", "Cl77": "Cu61 2.25, Cu64 2.49, Mo73 2.68"}, "bader_charges_e": {"Cu61": 0.14, "Cu63": 0.14, "Mo73": 1.79, "Cl76": -0.58, "Cl77": -0.58, "sum over the atoms from the gas": -1.21}, "moments_muB": {"cell": 0.51, "Cu61": 0.01, "Cu63": 0.01, "Mo73": 0.41, "Cl76": 0.01, "Cl77": 0.01}, "work_function_eV": 5.07, "dipole_e_Å": -0.38}}, "vibrations": {"method": "r²SCAN+rVV10, harmonic, with imaginary wavenumbers written as negative", "moving_atoms": "Cl2MoO2", "zero_point_energy_less_the_reactants_eV": -0.0, "wavenumbers_per_cm": [826, 781, 364, 321, 286, 247, 237, 190, 179, 158, 145, 99, 69, 68, 45]}, "positions_Å": "Cu61 7.60 10.78 12.15; Cu63 7.60 7.02 12.15; Cu64 10.07 10.69 12.31; Cu66 10.07 7.11 12.31; Cu70 5.02 10.72 12.32; Cu72 5.02 7.08 12.32; Mo73 6.37 8.90 13.82; O74 5.40 10.32 14.18; O75 5.40 7.49 14.18; Cl76 8.47 7.28 14.21; Cl77 8.47 10.52 14.21"}, "reactions": [{"sort": "scission of its Mo–Cl bond", "equation": "MoO₂Cl₂ → MoO₂Cl* + Cl*", "reacting_bonds": {"where_the_path's_search_began": "with the molecule's Mo brought to a Cu atom bonded to seven Cu, and its Cl to a Cu atom bonded to seven Cu", "bonds_to_break": ["Mo73–Cl76"], "pairs_that_the_search_drew_together": ["Mo73–Cu72", "Cl76–Cu63"]}, "outcome": "No barrier was found along this path. DFT followed it downhill to the reacted state. It starts 2.91 eV below the reactants apart, with the gas's nearest atom 1.9 Å from one of the surface's. That took a rough scan of the bonds' lengths out of a shallow minimum, which rose by no more than 0.01 eV. The product has a lower form, which a learned potential found and DFT relaxed, and the way to it wasn't calculated. The reaction energy is that form's.", "doubts": ["Some of these results are doubtful; see the notes after them."], "values": [{"quantity": "reaction energy with all the products on the surface, from the reactants apart", "eV": {"r²SCAN+rVV10": -3.12, "optB88-vdW": -2.19, "rev-vdW-DF2": -2.2, "RPBE": -0.63}, "agreement": "The slab's 3 methods with dispersion agree on the sign, and span 0.93 eV, or 30% of r²SCAN+rVV10's value. RPBE, without dispersion, has the same sign as r²SCAN+rVV10."}], "states": [{"state": "the path's start", "is": "a minimum", "energy_eV": -2.91, "lengths_Å": {"Mo73–Cl76": 2.68, "Mo73–Cu72": 2.72, "Cl76–Cu63": 2.25}, "bonded_neighbours_Å": {"Cu63": "Cl76 2.25, Cu40 2.40, Cu54 2.41, Cu51 2.43, Cu66 2.47, Cu49 2.49, Cu52 2.52, Cu72 2.59, Mo73 2.80", "Cu72": "O75 1.94, Cu60 2.47, Cu37 2.51, Cu69 2.52, Cu51 2.53, Cu49 2.53, Cu58 2.53, Cu63 2.59, Mo73 2.72", "Mo73": "O74 1.76, O75 1.76, Cl77 2.66, Cl76 2.68, Cu49 2.67, Cu70 2.71, Cu72 2.72, Cu61 2.79, Cu63 2.80", "Cl76": "Cu63 2.25, Cu66 2.49, Mo73 2.68"}, "bader_charges_e": {"Cu63": 0.14, "Cu72": 0.24, "Mo73": 1.79, "Cl76": -0.58, "sum over the atoms from the gas": -1.2}, "moments_muB": {"cell": 0.49, "Cu63": 0.01, "Cu72": 0.01, "Mo73": 0.39, "Cl76": 0.01}, "work_function_eV": 5.07, "dipole_e_Å": -0.38, "other_bonds_since_the_reactants": "Cu49–Mo73, Cu61–Mo73, Cu61–Cl77, Cu63–Mo73, Cu64–Cl77, Cu66–Cl76, Cu70–Mo73, Cu70–O74 and 1 more formed"}, {"state": "the path's end", "is": "a minimum", "energy_eV": -2.96, "lengths_Å": {"Mo73–Cl76": 3.66, "Mo73–Cu72": 2.69, "Cl76–Cu63": 2.25}, "bonded_neighbours_Å": {"Cu63": "Cl76 2.25, Cu40 2.46, Cu54 2.48, Cu51 2.49, Cu49 2.50, Cu52 2.52, Cu66 2.52, Cu72 2.56, Mo73 3.02", "Cu72": "O75 1.95, Cu60 2.46, Cu51 2.48, Cu37 2.51, Cu69 2.52, Cu49 2.54, Cu63 2.56, Cu58 2.57, Mo73 2.69", "Mo73": "O74 1.75, O75 1.76, Cl77 2.36, Cu70 2.59, Cu49 2.67, Cu72 2.69, Cu61 2.81, Cu63 3.02", "Cl76": "Cu66 2.25, Cu63 2.25"}, "bader_charges_e": {"Cu63": 0.19, "Cu72": 0.21, "Mo73": 1.79, "Cl76": -0.56, "sum over the atoms from the gas": -1.16}, "work_function_eV": 5.04, "dipole_e_Å": -0.37, "other_bonds_since_the_reactants": "Cu49–Mo73, Cu61–Mo73, Cu61–Cl77, Cu63–Mo73, Cu66–Cl76, Cu70–Mo73, Cu70–O74 and Cu72–O75 formed"}, {"state": "the settled product", "bonded_neighbours_Å": {"Cu63": "O75 2.02, Cu54 2.43, Cu40 2.48, Cu51 2.48, Cu66 2.51, Cu52 2.53, Cu72 2.54, Cu49 2.60, Mo73 2.87", "Cu72": "O75 2.05, Cu60 2.45, Cu37 2.49, Cu51 2.51, Cu58 2.52, Cu69 2.53, Cu63 2.54, Cu49 2.55, Mo73 2.82", "Mo73": "O74 1.74, O75 1.81, Cl77 2.37, Cu70 2.61, Cu61 2.62, Cu49 2.64, Cu72 2.82, Cu63 2.87", "Cl76": "Cu62 2.24, Cu65 2.24"}, "bader_charges_e": {"Cu63": 0.2, "Cu72": 0.19, "Mo73": 1.71, "Cl76": -0.56}, "moments_muB": {"cell": 0.44, "Cu63": 0.0, "Cu72": 0.0, "Mo73": 0.36, "Cl76": 0.0}, "work_function_eV": 4.98, "dipole_e_Å": -0.34}], "positions_Å": {"the settled product": "Cu61 7.62 10.76 12.20; Cu62 7.53 3.55 12.27; Cu63 7.59 7.00 12.27; Cu65 10.10 3.57 12.29; Cu70 4.96 10.77 12.28; Cu72 5.04 7.06 12.29; Mo73 6.31 9.10 13.75; O74 4.91 10.04 14.16; O75 6.36 7.29 13.84; Cl76 8.80 3.55 14.11; Cl77 8.27 10.26 14.42"}, "notes_on_the_results": {"doubts": ["The single point of the path's start has a force of 0.23 eV/Å, where the run that made its structure had 0.01. That run had no spin, and the single point has moments.", "The single point of the settled product has a force of 0.18 eV/Å, where the run that made its structure had 0.01. That run had no spin, and the single point has moments."]}}], "other_sorts_that_were_searched": [{"sort": "scission of its Mo–O bond", "equation": "MoO₂Cl₂ → MoOCl₂* + O*", "outcome": "The potential ranked it behind those above, so DFT didn't follow it."}], "rates": {"about": "Rates are by transition-state theory, from each named method's energies on r²SCAN+rVV10's structures, with a value for each temperature. The spread is the range of the methods' logarithms. rev-vdW-DF2 and optB88-vdW are close kin, so their agreement shows little. Gases are ideal, with their translation, rigid rotation, symmetry number and spin. Calculated vibrations are r²SCAN+rVV10's harmonic ones, of the whole molecule and of the surface's light atoms that it engages. A small imaginary one counts as real, and any under 50 cm⁻¹ is raised to that. Every site is taken to cover 0.2 nm², to match the calculated one, to ignore its neighbours and to trap each molecule that strikes it while it's empty. Desorption follows from that by detailed balance. “At once” marks a constant over kT/h, about 10¹³ s⁻¹, where this theory fails and no spread is given. A reaction's rate is how fast an unreacted site is converted for good, if that were its only reaction. A product can fall back until its by-product leaves, or until a further step uses it up, which is assumed to take a second. Only the time that a site spends unreacted is counted, so a rate can exceed that step's. A reaction with no barrier, whose product lies below the bound molecule, is taken straight from the gas, with no wait as that molecule, so its rate is an upper limit. The rate includes the wait for a molecule, so it can't exceed the collisions, and methods that all reach that limit may still differ on the barrier. Tunnelling, other conformers and a weakly bound molecule's free gliding are left out, so the spread isn't the whole error. These are single steps on an ideal face, and not rates of growth.", "celsius": [150, 250, 350, 450], "gas_pressure_Pa": 10, "log10_collisions_with_a_site_per_second": [4.3, 4.2, 4.2, 4.1], "the_whole_molecule": {"vibrations": "calculated", "entropy_of_adsorption_J_per_mol_K_at_250_C_and_1_bar": -184, "desorption": {"log10_prefactor_per_second_at_250_C": 17.6, "arrhenius_activation_energy_eV_at_250_C": {"r²SCAN+rVV10": 2.82, "rev-vdW-DF2": 1.95, "optB88-vdW": 1.93}, "log10_rate_constant_per_second": {"r²SCAN+rVV10": [-16.0, -9.5, -5.2, -2.1], "rev-vdW-DF2": [-5.6, -1.2, 1.8, 4.0], "optB88-vdW": [-5.4, -1.0, 2.0, 4.1], "spread": [10.6, 8.5, 7.2, 6.2]}}, "log10_share_of_sites_taken_if_it_did_not_react": {"r²SCAN+rVV10": [0.0, 0.0, 0.0, 0.0], "rev-vdW-DF2": [0.0, 0.0, 0.0, -0.2], "optB88-vdW": [0.0, 0.0, 0.0, -0.3], "spread": [0.0, 0.0, 0.0, 0.3]}}, "reactions": [{"equation": "MoO₂Cl₂ → MoO₂Cl* + Cl*", "note": "No barrier was found on the path to its product, so its rate is an upper limit.", "vibrations": "calculated", "log10_chance_that_a_colliding_molecule_reacts_before_it_leaves": {"r²SCAN+rVV10": [0.0, 0.0, 0.0, 0.0], "rev-vdW-DF2": [0.0, 0.0, -0.5, -2.7], "optB88-vdW": [0.0, 0.0, -0.6, -2.8], "spread": [0.0, 0.0, 0.6, 2.8]}, "log10_rate_per_site_per_second": {"r²SCAN+rVV10": [4.3, 4.2, 4.2, 4.1], "rev-vdW-DF2": [4.3, 4.2, 3.7, 1.5], "optB88-vdW": [4.3, 4.2, 3.6, 1.4], "spread": [0.0, 0.0, 0.6, 2.7]}}]}, "notes_on_the_results": {"doubts": ["The single point of the bound molecule has a force of 0.23 eV/Å, where the run that made its structure had 0.02. That run had no spin, and the single point has moments."]}, "run_times": ["placing of the adsorbate's starts, by geometry alone: 2 s on 4 vCPUs (AMD EPYC).", "relaxations with a learned potential, and not DFT, 2 runs (77 atoms): 2 to 32 s each on one shared H100.", "anneals by molecular dynamics, and relaxations with a learned potential, and not DFT, 2 runs (77 atoms): 44 to 60 s each on one shared H100.", "search for poses with the learned potential PET-MAD-S 1.6.0 and D3 (77 atoms): 1,344 s on 16 vCPUs (AMD EPYC).", "r²SCAN+rVV10 relaxation, with the learned potential PET-MAD choosing the steps (72 atoms): 128 s on 16 vCPUs (AMD EPYC).", "r²SCAN+rVV10 single point, with a search for lower electronic states (72 atoms): 617 s on 16 vCPUs (AMD EPYC).", "r²SCAN+rVV10 relaxation of a molecule in the DFT code, with the learned potential PET-MAD choosing the steps (5 atoms): 22 s on 8 vCPUs (AMD EPYC).", "r²SCAN+rVV10 single point of a molecule in the DFT code, with a search for lower electronic states (5 atoms): 33 s on 8 vCPUs (AMD EPYC).", "r²SCAN+rVV10 relaxation, with the learned potential PET-MAD choosing the steps, 7 runs (77 atoms): 229 to 1,408 s each on 32 vCPUs (AMD EPYC, Intel Xeon).", "r²SCAN+rVV10 single point, with a search for lower electronic states, 4 runs (77 atoms): 932 to 1,732 s each on 32 vCPUs (AMD EPYC, Intel Xeon).", "search for the step's paths with the learned potential PET-MAD and D3(BJ), 2 runs (77 atoms): 2,783 to 3,339 s each on 16 vCPUs (AMD EPYC).", "r²SCAN+rVV10 search for saddles and their ends in the DFT code, with the learned potential PET-MAD choosing the steps (77 atoms): 18,587 s on 32 vCPUs (Intel Xeon).", "rev-vdW-DF2 single point, with a search for lower electronic states, 2 runs (77 atoms): 428 to 754 s each on 32 vCPUs (AMD EPYC, Intel Xeon).", "optB88-vdW single point, with a search for lower electronic states, 2 runs (77 atoms): 279 to 324 s each on 32 vCPUs (AMD EPYC).", "RPBE single point, with a search for lower electronic states, 2 runs (77 atoms): 314 to 591 s each on 32 vCPUs (AMD EPYC, Intel Xeon).", "rev-vdW-DF2 single point of a molecule in the DFT code, with a search for lower electronic states (5 atoms): 16 s on 8 vCPUs (AMD EPYC).", "optB88-vdW single point of a molecule in the DFT code, with a search for lower electronic states (5 atoms): 15 s on 8 vCPUs (AMD EPYC).", "RPBE single point of a molecule in the DFT code, with a search for lower electronic states (5 atoms): 9 s on 8 vCPUs (AMD EPYC).", "rev-vdW-DF2 single point, with a search for lower electronic states (72 atoms): 307 s on 16 vCPUs (AMD EPYC).", "optB88-vdW single point, with a search for lower electronic states (72 atoms): 303 s on 16 vCPUs (AMD EPYC).", "RPBE single point, with a search for lower electronic states (72 atoms): 295 s on 16 vCPUs (AMD EPYC).", "rev-vdW-DF2 single points on 2 structures in the DFT code, with a search for lower electronic states (77 atoms): 1,978 s on 32 vCPUs (Intel Xeon).", "optB88-vdW single points on 2 structures in the DFT code, with a search for lower electronic states (77 atoms): 771 s on 32 vCPUs (Intel Xeon).", "RPBE single points on 2 structures in the DFT code, with a search for lower electronic states (77 atoms): 500 s on 32 vCPUs (AMD EPYC).", "r²SCAN+rVV10 force constants by finite differences in the DFT code, 2 runs (77 atoms): 1,758 to 2,725 s each on 32 vCPUs (AMD EPYC, Intel Xeon).", "r²SCAN+rVV10 force constants by finite differences in the DFT code (5 atoms): 143 s on 8 vCPUs (AMD EPYC)."]}